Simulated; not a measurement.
{"formula": "LaInBr4", "space_group": "R-3m", "property": "band gap", "method": {"name": "HSE06, without phonons or spin–orbit coupling, but for the values that name the coupling", "program": "dft", "known_error": "In our tests on 31 oxides and halides of Zn, Cd, Ga, In, Ge, Sn or Sb, HSE06's gap was nearly always narrower than the measured one, by 0.55 eV on average."}, "notes": ["HSE06's band edges were sought on its k-mesh, at points where the ground state's bands lie at or near their edges, and where its own levels pointed to a narrower gap. So a place that symmetry doesn't fix is usually taken from those bands, and is only rough.", "Coordinates of k are in the reciprocal axes of the conventional cell."], "caution": "The crystal's structure or ground state is in some doubt; see the notes after the results.", "values": {"band_gap_eV": 3.6, "gap_type": "indirect", "valence_top_at": "near k = (0.37, 0.25, 0.5)", "conduction_bottom_at": "zone-boundary point k = (0.5, 0, 0.5)", "least_direct_gap_eV": 3.63, "least_direct_gap_at": "zone-boundary point k = (0.5, 0, 0.5)", "band_gap_with_spin_orbit_eV": 3.52}, "structure": {"cell": {"a": 5.285, "c": 25.46}, "sites": [["La", "3a", 0, 0, 0], ["In", "3b", 0, 0, 0.5], ["Br", "6c", 0, 0, 0.1147], ["Br", "6c", 0, 0, 0.3638]], "relaxed_in": "r²SCAN+rVV10", "starting_structure": "a calculated one from the Alexandria database"}, "ground_state": {"method": "r²SCAN+rVV10", "program": "dft", "energy_above_hull_meV_per_atom": 78, "band_gap_eV": 2.72, "magnetic_order": "none"}, "notes_on_the_results": {"notes": ["At their nearest, the two edges' k-points lie 0.30 Å⁻¹ apart.", "The gap with spin–orbit coupling is HSE06's, less the 0.08 eV that the coupling takes from the gap in r²SCAN on this structure.", "The remaining notes are on the crystal's structure and ground state.", "The crystal's relaxation began in space group C2/m with 6 atoms in the primitive cell, and ended within 0.03 Å of the higher symmetry of space group R-3m.", "The crystal's strongest bonds, judged by their lengths, formed layers before its relaxation, and now form a three-dimensional network."]}, "run_times": {"this_property": ["HSE06 single point with band energies (6 atoms, 49 k-points, bands at 5 k-points): 9 s on 16 vCPUs (Intel Xeon).", "r²SCAN single point, 2 runs (6 atoms): 4 s (196 k-points) and 6 s (49 k-points) on 4 vCPUs.", "r²SCAN single point with band energies, 2 runs (6 atoms, 49 k-points): 9 s (bands at 21 k-points) and 15 s (bands at 37 k-points) on 4 vCPUs (Intel Xeon).", "r²SCAN+SOC single point with band energies (6 atoms, 49 k-points, with a search for the band edges over many further k-points): 7 s on 16 vCPUs (Intel Xeon).", "Together these used 6.5 vCPU-minutes.", "Of these, the runs added for a study of the band edges with spin–orbit coupling (methods run: r²SCAN, r²SCAN+SOC) used 4.1 vCPU-minutes.", "A calculation may also rest on runs that weren't added for it."]}}